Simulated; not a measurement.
{"formula": "Ga8As7P", "space_group": "F-43m", "property": "core-level shift in X-ray photoemission", "of": {"line": "P 2p", "reference": "CoP, in space group 62"}, "method": {"name": "r²SCAN without spin–orbit coupling, with a core electron taken out of one atom in a supercell of 64 atoms, and the valence electrons relaxed (ΔSCF). Our own script subtracts the reference crystal's result", "program": "VASP 6.6.1, with our DFT code and pydefect 0.10.1 for a charged supercell's images", "known_error": "In our tests on 31 lines of mostly covalent crystals with a gap and no oxygen or halogen, it missed the measured shifts by 0.3 eV on average, usually too high, and by about 0.9 in diamond, AlN and ZnS, while in ionic oxides most shifts were about 1 eV too high."}, "notes": ["The hole leaves the supercell charged. The screening part includes a correction of +0.16 eV for its periodic images, with the electrons' permittivity of 11.3 that our DFT code gives in r²SCAN.", "Counted from the valence band's top, as the known error's measurements of such crystals are too, a shift tells as much of that top as of the atom's charge. Counted from the Fermi level, as most spectra are, the line would lie higher by up to that top's real distance from the conduction band. The top is r²SCAN's, whose error differs between kinds of state, so a small shift between two crystals with unlike tops may be the functional's.", "A positive shift is a higher binding energy than the reference's. The initial-state part is from the level's depth in the ground state, and the screening part is positive where the hole is screened less well than in the reference. Satellites, vibrations and surfaces are left out.", "The level's depth is from the crystal's own cell, and the screening part from two runs of the supercell with the same settings, with the hole and without. There the hole's atom is a species of its own, and the others may have softer PAW files.", "The reference was calculated at its measured structure.", "The remaining notes are on the crystal's structure and ground state.", "The gap in r²SCAN is typically 20 to 30% too narrow, by our tests."], "values": {"binding_energy_from_the_valence_band_top_eV": 128.28, "binding_energy_shift_eV": -1.22, "initial_state_part_eV": -1.57, "screening_part_eV": 0.36, "counted_from": "the valence band's top", "reference_counted_from": "the Fermi level"}, "structure": {"cell": {"a": 11.278}, "sites": [["Ga", "16e", 0.1251, 0.1251, 0.1251], ["Ga", "16e", 0.6227, 0.6227, 0.6227], ["As", "4a", 0, 0, 0], ["As", "24g", -0.0001, 0.25, 0.25], ["P", "4b", 0.5, 0.5, 0.5]], "relaxed_in": "r²SCAN", "starting_structure": "an ordered model of a disordered alloy, made by putting other elements into a structure from the Materials Project or the Crystallography Open Database and relaxing it with the learned potential PET-OMat"}, "ground_state": {"method": "r²SCAN", "program": "our DFT code", "energy_above_hull_meV_per_atom": 3, "magnetic_order": "none"}, "run_times": {"this_property": ["Our DFT code, r²SCAN DFPT permittivity and Born charges with their ground state (16 atoms, 5×5×5 k-mesh, further k-points of its own for the field's response): 34 s on 16 vCPUs (AMD EPYC).", "pydefect, image-charge correction: 2 s on 4 vCPUs (AMD EPYC).", "Its runs, timed or not, include those on its reference."]}}